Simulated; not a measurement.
{"defect": "a vacancy of O", "place": "4.1 Å into the amorphous La₂O₃ from interface 1, amorphous La₂O₃ under amorphous SiO₂", "stack": "amorphous La₂O₃ on amorphous SiO₂", "series": ["the O vacancy in a stack of amorphous La₂O₃ on amorphous SiO₂, by its depth at interface 1, amorphous La₂O₃ under amorphous SiO₂"], "model": "The clean cell has 195 atoms and is 11.0 × 11.0 Å in the plane. It repeats 13 Å of amorphous La₂O₃ and 13 Å of amorphous SiO₂, with no vacuum. The periodic stack has 13 Å of amorphous La₂O₃ and 13 Å of amorphous SiO₂, with two abrupt interfaces and no hydrogen. Both glasses were melted and quenched together, with walls to keep their cations from mixing, on the learned potential NEP89, and then annealed on the learned potential PET-MAD, while a restraint kept the layers from polarising along the normal. This one was chosen from 8 that r²SCAN relaxed, by their energies, gaps, built-in fields and odd coordinations. r²SCAN aged it by keeping whichever of 280 local disturbances lowered it, and relaxed its atoms and its period at a fixed area. It is one model of many possible local structures.", "method": "Plane-wave PAW DFT in our DFT code, with waves that fade out about a cutoff of 510 eV and end at 561, the one k-point (¼, ¼, ¼) and 0.01 eV of Gaussian smearing. The meta-GGA r²SCAN and the screened hybrid HSE06 each relaxed all the atoms, at a fixed lattice. The learned potential PET-MAD, which knows no charge, relaxed 40 starts near this site and proposed 15 forms. Rough neutral single points, and then the relaxed states' orbitals, suggested which charges could be stable with the Fermi level between about -0.2 and 5.0 eV on HSE06's scale below. No charge past ±4 was tried, nor past ±2 in a cell that differs from the clean one only by an O atom or an added H. r²SCAN relaxed the likeliest forms, and some that were built by rule, with the charge +2, +1, 0 or −1. In each charge that it held, it also relaxed any new form among the lowest two that another learned potential found from those forms and 32 or more distortions. That search had two rounds, whose starts and forms are counted together, repeats included. The second had more and other distortions, and handed up to twice as many forms to r²SCAN. HSE06 relaxed the lowest of them and further starts, with the charge +2, +1, 0 or −1. Each charge's lowest state was then solved again, in every functional, with a free spin and a search for lower electronic states. A charge counts only if it stays at the defect. Its periodic images are removed by this study's own solution of Komsa and Pasquarello's model, with a Gaussian charge and a fitted dipole between layers of calculated permittivity, lined up at the far atoms. As a check, HSE06 relaxed each state again in a cell of twice the area, without that search. A layer's band edges are calculated apart, in the same functional on a k-mesh, and lined up by the potential at its inner atoms. They are the bulk material's, and lack a thin layer's confinement, though a monolayer's are those of the lone sheet. A crystal's have r²SCAN's shift from spin–orbit coupling, which nothing else has, and a glass's lie in the tails of its bands. No energy has vibrations or temperature.", "known_errors": "Against 10 measured levels of dangling bonds at Si and SiC under SiO₂, HSE06 was 0.58 eV off on average (28% of the gap). That failed our check, as it did no better between like cases than predicting no change. On Si its +1/0 levels were on average 0.31 eV too low (28%), and its 0/−1 levels 0.13 eV too high (12%). On SiC those of a C adatom over a second-layer C, which may not be the measured centre, were 2.01 eV too high (62%). Against 46 measured levels of main-group defects in bulk crystals, placed in the middle of such stacks' channels, HSE06 gave a value for 43, and was 0.13 eV off on average (7% of the gap). That missed our marks, but beat predicting no change between like cases. Against 24 measured levels of transition metals placed likewise, HSE06 was 0.18 eV off on average (13% of the gap). That passed our check. Against 9 measured levels in insulators, which are less surely assigned, HSE06 gave a value for 7, and was 0.54 eV off on average (8% of the insulator's calculated gap), mostly too low. That missed our marks, but beat predicting no change between like cases. Against 36 measured valence offsets at insulators, HSE06 was 0.73 eV off on average (36% of their size), mostly too low. That missed our marks, but beat predicting no change between like cases. HSE06's isotropic hyperfine couplings were a median of 22% from 9 measured ones. That missed our marks, but beat predicting no change between like cases. A 4×4 k-mesh moved r²SCAN's formation energies of seven defects by up to 0.03 eV (about 1%) in a stack on Si that is 12 Å wide, and a Si vacancy's by 0.18 eV (about 5%) in one of 11 Å. The search for forms had one round unless the method says two, and it can miss a lower one, above all in a glass. After one round, a harder search put some charge over 0.1 eV lower in r²SCAN in 18 of 70 random defects, by 0.55 eV on average (19% of those formation energies) and up to 1.3. After two, a third round did so in 8 of 50 others, by 0.47 eV on average (23% of those formation energies) and up to 1.0. A state with fewer than two unpaired electrons had our DFT code's light search for lower electronic states, and its standard one lowered none of 180 such states. In 139 defects, VASP's r²SCAN levels on the same structures differed by 0.02 eV on average (0.8% of the first layer's HSE06 gap).", "notes": ["In HSE06 the search found a lower electronic state for charge 0, whose energy is given without a relaxation of its own.", "In r²SCAN the search found a lower electronic state for charge 0, whose energy is given without a relaxation of its own.", "In r²SCAN charge +2 lies 1.12 eV lower, by its relaxation alone, once the defect has moved to a site nearby, which isn't counted here.", "A cell of twice the area moves HSE06's energy of charge 0 by +0.15 eV, so the values aren't converged to better than that.", "In a cell of twice the area, charge 0 relaxed to other bonds, which is part of its change there.", "No vacancy was annealed. An ionic glass can close up around an ionised one, so charge +2 may reach lower forms, which would raise its levels. In two bulk cells of amorphous IGZO, anneals gained 0.5 to 0.9 eV, though much of that may have been the glass's own ageing.", "A level within about 1 eV of an edge of amorphous La₂O₃ may be that of a carrier which the glass traps by itself, beside the defect.", "In TASK charge 0 has another spin than in HSE06.", "In the cell of twice the area, the stack rearranged far from the defect in charge +2, so that gives no check."], "conventions": "Edges, levels and orbitals count from each functional's own valence edge of amorphous La₂O₃, where that layer comes nearest to the defect. A formation energy has the Fermi level there, and exchanges atoms with O₂ molecules. Atoms keep their numbers in the clean stack. The near atoms' places count from the defect's centre, with z across the layers. Each is at its periodic image nearest that, so a bond may cross the cell's edge. An IAO charge is an atom's charge in our DFT code's intrinsic atomic orbitals. A distortion includes any shift of whole layers against each other, which so small a cell can exaggerate.", "the_site_in_the_clean_stack_in_HSE06": {"atoms": [{"atom": "O142", "bonds_angstrom": ["La 2.378", "La 2.454", "La 2.523", "La 2.568"], "bond_angles_degrees": [96.5, 98.8, 102.0, 110.6, 117.9, 127.1], "iao_charge": -0.74}], "distances_between_its_neighbours_angstrom": [3.8, 3.81, 3.87, 3.97, 4.2, 4.43]}, "band_edges_eV": {"HSE06": {"amorphous La₂O₃": {"valence": 0.0, "conduction": 4.72}, "amorphous SiO₂": {"valence": -2.12, "conduction": 5.35}}, "HISS": {"amorphous La₂O₃": {"valence": 0.0, "conduction": 5.35}, "amorphous SiO₂": {"valence": -2.4, "conduction": 6.14}}, "TASK": {"amorphous La₂O₃": {"valence": 0.0, "conduction": 4.85}, "amorphous SiO₂": {"valence": -2.18, "conduction": 6.31}}, "r²SCAN": {"amorphous La₂O₃": {"valence": 0.0, "conduction": 3.73}, "amorphous SiO₂": {"valence": -1.91, "conduction": 4.46}}}, "lowest held charges as the Fermi level rises through the gap of amorphous La₂O₃": {"HSE06": ["+2", "+1", "0"], "HISS": ["+2", "+1", "0"], "TASK": ["+2", "+1", "0"], "r²SCAN": ["+2", "+1", "0"]}, "charge_transition_levels": [{"charges": "+2/+1", "eV": {"HSE06": 3.28, "HISS": 3.69, "TASK": 2.79, "r²SCAN": 2.4}, "against amorphous La₂O₃": {"in the gap": ["HSE06", "HISS", "TASK", "r²SCAN"]}, "in_HSE06": {"both_charges_can_be_the_lowest": true, "note": "The two charges differ in their bonds, so the distortion and any relaxation energy include that rebonding, which may have a barrier.", "from the edges of amorphous La₂O₃, eV": {"over_valence": 3.28, "under_conduction": 1.45}, "from the edges of amorphous SiO₂, eV": {"over_valence": 5.4, "under_conduction": 2.07}, "at the fixed atoms of charge +2": {"vertical_level_eV": 4.7, "relaxation_energy_eV": 1.43}, "at the fixed atoms of charge +1": {"vertical_level_eV": 2.58, "relaxation_energy_eV": 0.7}}}, {"charges": "+1/0", "eV": {"HSE06": 4.08, "HISS": 4.62, "TASK": 3.78, "r²SCAN": 3.37}, "against amorphous La₂O₃": {"in the gap": ["HSE06", "HISS", "TASK", "r²SCAN"]}, "in_HSE06": {"both_charges_can_be_the_lowest": true, "mass_weighted_distortion_angstrom_root_u": 4.5, "from the edges of amorphous La₂O₃, eV": {"over_valence": 4.08, "under_conduction": 0.64}, "from the edges of amorphous SiO₂, eV": {"over_valence": 6.21, "under_conduction": 1.27}, "at the fixed atoms of charge +1": {"vertical_level_eV": 4.79, "relaxation_energy_eV": 0.71}, "at the fixed atoms of charge 0": {"vertical_level_eV": 3.35, "relaxation_energy_eV": 0.74}, "eV in a cell of twice the area": 4.27}}], "U = E(q+1) + E(q−1) − 2E(q), in eV, by q": {"+1": {"HSE06": 0.8, "HISS": 0.93, "TASK": 0.99, "r²SCAN": 0.98}}, "charge_states": [{"charge": "+2", "formation_energy_eV": {"HISS": -2.0}, "in_HSE06": {"net_spin_moment_mu_B": 0, "atoms": [{"atom": "La31", "bonds_angstrom": {"O70": 2.338, "O45": 2.387, "O126": 2.408, "O85": 2.442, "O158": 2.554}, "iao_charge": 1.19, "iao_charge_in_the_clean_stack": 1.21}, {"atom": "La24", "bonds_angstrom": {"O45": 2.325, "O131": 2.343, "O62": 2.476, "O48": 2.485, "O187": 2.517, "O181": 2.804}, "iao_charge": 1.18, "iao_charge_in_the_clean_stack": 1.19}, {"atom": "La17", "bonds_angstrom": {"O146": 2.269, "O190": 2.343, "O153": 2.402, "O54": 2.503, "O48": 2.621, "O85": 2.652}, "iao_charge": 1.12, "iao_charge_in_the_clean_stack": 1.1}, {"atom": "La27", "bonds_angstrom": {"O47": 2.342, "O66": 2.354, "O79": 2.355, "O131": 2.399, "O55": 2.462, "O153": 2.542}, "iao_charge": 1.04, "iao_charge_in_the_clean_stack": 1.07}, {"atom": "La6", "bonds_angstrom": {"O76": 2.336, "O188": 2.386, "O53": 2.421, "O154": 2.459, "O39": 2.49, "O176": 2.938}, "iao_charge": 1.25, "iao_charge_in_the_clean_stack": 1.23}, {"atom": "O137", "bonds_angstrom": {"La29": 2.359, "La16": 2.372, "La22": 2.58}, "bond_angles_degrees": [90.6, 95.8, 149.4], "iao_charge": -0.77, "iao_charge_in_the_clean_stack": -0.79}, {"atom": "La8", "bonds_angstrom": {"O132": 2.305, "O66": 2.362, "O153": 2.405, "O178": 2.564, "O56": 2.712, "O81": 2.714, "O195": 2.931}, "iao_charge": 1.11, "iao_charge_in_the_clean_stack": 1.1}, {"atom": "O168", "bonds_angstrom": {"La12": 2.346, "La19": 2.482, "La3": 2.616, "La11": 2.796}, "bond_angles_degrees": [89.7, 90.7, 98.1, 112.7, 121.2, 136.3], "iao_charge": -0.77, "iao_charge_in_the_clean_stack": -0.77}], "distances_across_the_defect_angstrom": {"La17–La27": 4.13, "La24–La17": 4.24, "La24–La27": 4.25, "La31–La17": 4.29, "La31–La24": 4.39, "La31–La27": 4.77}, "new_bonds_angstrom": {"La6–O176": 2.94, "La8–O81": 2.71, "La17–O85": 2.65, "La19–O168": 2.48}, "broken_bonds_angstrom": {"La6–O137": 3.19, "La8–O168": 3.31, "La19–O177": 3.63, "La28–O85": 4.04, "La34–O45": 3.2}, "largest_move_of_a_host_atom_angstrom": {"within 5 Å": 1.14, "beyond": 0.54}, "localised_orbitals": [{"eV": 4.47, "spin": "both", "filling": 0.0, "share_on_the_near_atoms": 0.6, "largest_shares": {"La31": 0.11, "La27": 0.07, "O45": 0.07, "La28": 0.06}}], "included_correction_for_periodic_images_eV": -0.07, "near_atoms_angstrom": {"O45": [0.18, 1.4, 1.81], "O85": [2.33, -0.83, -0.4], "La31": [2.02, 1.49, 0.3], "La17": [0.47, -2.5, 0.5], "La24": [-2.03, 0.68, 1.77], "O131": [-2.78, -0.13, -0.3], "La27": [-1.53, -0.28, -2.35], "O48": [-1.73, -1.79, 1.73], "O153": [-1.1, -2.56, -1.32], "O54": [1.19, -1.58, 2.71], "O79": [0.62, -0.37, -3.3], "O47": [-1.06, 1.98, -2.73], "La23": [2.19, -2.01, -2.69], "O70": [3.11, 2.36], "O158": [2.49, 2.67, -1.92], "La36": [1.29, 0.71, 3.87], "La19": [-3.15, -2.89, 0.11], "O146": [2.19, -3.67, -0.41], "O181": [-1.08, -0.27, 4.23], "O126": [2.27, 3.76, 1.06], "O62": [-3.03, 2.94, 1.71], "O190": [-0.22, -4.16, 2.0], "La3": [-1.55, 4.08, -1.81], "O66": [-1.86, -1.69, -4.2], "O55": [-3.75, 0.32, -3.24], "O187": [-3.4, 0.85, 3.87], "La8": [-1.42, -3.85, -3.33], "O81": [0.91, -3.16, -4.53], "La16": [-2.61, 2.27, -4.73], "O178": [0.2, 5.22, -2.88], "O168": [-3.26, -5.16, -0.9], "La12": [-4.63, 4.37, 0.32], "O132": [-3.68, -3.69, -3.75], "O195": [-2.54, 4.5, -3.89], "O76": [-1.91, 0.72, -6.31], "La11": [-5.45, -4.35, -2.44], "O56": [-1.58, -4.56, -5.94], "O137": [-4.34, 3.18, -6.07], "O39": [-5.08, -6.68], "La29": [4.37, 3.68, -6.37], "La22": [-3.84, -5.35, -5.53], "O176": [-2.8, -2.02, -7.92], "La6": [-3.44, 0.85, -8.06], "O188": [-1.43, -0.01, -9.01], "O53": [-1.97, 2.71, -8.55], "O154": [-4.7, -0.6, -9.61]}}}, {"charge": "+1", "formation_energy_eV": {"HSE06": 1.98, "HISS": 1.69, "r²SCAN": 2.81}, "in_HSE06": {"net_spin_moment_mu_B": 1, "atoms": [{"atom": "La31", "bonds_angstrom": {"O126": 2.363, "O70": 2.391, "O85": 2.475, "O158": 2.533, "O45": 2.611}, "iao_charge": 1.04, "iao_charge_in_the_clean_stack": 1.21}, {"atom": "La24", "bonds_angstrom": {"O131": 2.357, "O45": 2.36, "O48": 2.512, "O62": 2.55, "O187": 2.584, "O181": 2.874}, "iao_charge": 1.11, "iao_charge_in_the_clean_stack": 1.19}, {"atom": "La17", "bonds_angstrom": {"O190": 2.255, "O146": 2.301, "O153": 2.384, "O48": 2.589, "O89": 2.616, "O54": 2.689}, "iao_charge": 1.07, "iao_charge_in_the_clean_stack": 1.1}, {"atom": "La27", "bonds_angstrom": {"O47": 2.373, "O66": 2.393, "O131": 2.394, "O79": 2.418, "O153": 2.572, "O55": 2.577}, "iao_charge": 0.97, "iao_charge_in_the_clean_stack": 1.07}], "distances_across_the_defect_angstrom": {"La24–La27": 4.0, "La17–La27": 4.28, "La31–La24": 4.29, "La24–La17": 4.43, "La31–La27": 4.69, "La31–La17": 5.04}, "new_bonds_angstrom": {"La17–O89": 2.62, "La20–O73": 2.76}, "largest_move_of_a_host_atom_angstrom": {"within 5 Å": 0.7, "beyond": 0.83}, "hirshfeld_spins": {"La31": 0.26, "La27": 0.2, "La24": 0.18, "La17": 0.09}, "hyperfine_couplings_MHz": [{"atom": "La31", "isotope": "La-139", "isotropic": 387.5, "principal_values": [366.9, 373.1, 422.4]}, {"atom": "La24", "isotope": "La-139", "isotropic": 204.1, "principal_values": [189.9, 194.8, 227.6]}, {"atom": "La27", "isotope": "La-139", "isotropic": 187.6, "principal_values": [168.7, 170.5, 223.7]}, {"atom": "La17", "isotope": "La-139", "isotropic": 60.6, "principal_values": [53.4, 53.8, 74.7]}], "localised_orbitals": [{"eV": 3.04, "spin": "up", "filling": 1.0, "share_on_the_near_atoms": 0.91, "largest_shares": {"La31": 0.23, "La27": 0.16, "La24": 0.13, "O45": 0.08}}, {"eV": 4.51, "spin": "down", "filling": 0.0, "share_on_the_near_atoms": 0.72, "largest_shares": {"La31": 0.17, "La27": 0.1, "La24": 0.09, "O45": 0.07}}, {"eV": 4.69, "spin": "up", "filling": 0.0, "share_on_the_near_atoms": 0.62, "largest_shares": {"La31": 0.13, "La3": 0.12, "La24": 0.09, "O45": 0.08}}], "included_correction_for_periodic_images_eV": -0.01, "near_atoms_angstrom": {"La31": [2.09, 1.48, 0.17], "La24": [-1.84, 0.68, 1.68], "O45": [0.28, 1.65, 2.04], "La27": [-1.56, -0.27, -2.19], "O131": [-2.93, -0.14, -0.23], "O48": [-1.72, -1.82, 1.84], "La17": [0.1, -3.13, 0.53], "O153": [-1.47, -2.64, -1.19], "O79": [0.63, -0.43, -3.2], "O54": [1.22, -1.73, 2.54], "O85": [3.41, -0.37, -0.81], "O47": [-1.12, 2.0, -2.73], "O146": [2.12, -3.32, -0.55], "La23": [2.39, -1.89, -2.63], "La36": [1.36, 0.66, 3.83], "O70": [3.26, 1.23, 2.24], "O158": [2.34, 2.81, -1.97], "O181": [-0.98, -0.25, 4.26], "O126": [2.17, 3.71, 0.96], "O62": [-2.73, 3.07, 1.66], "O66": [-1.92, -1.73, -4.05], "O190": [-0.34, -4.35, 2.38], "O55": [-3.85, 0.36, -3.19], "O187": [-3.29, 0.87, 3.81], "O89": [-0.05, 5.34, -0.11]}}, "change of HSE06's formation energy in a cell of twice the area, eV": -0.03}, {"charge": "0", "formation_energy_eV": {"HSE06": 6.06, "HISS": 6.31, "r²SCAN": 6.19}, "in_HSE06": {"net_spin_moment_mu_B": 0, "atoms": [{"atom": "La31", "bonds_angstrom": {"O126": 2.398, "O85": 2.449, "O70": 2.459, "O158": 2.489, "O45": 2.834}, "iao_charge": 0.92, "iao_charge_in_the_clean_stack": 1.21}, {"atom": "La24", "bonds_angstrom": {"O45": 2.364, "O131": 2.39, "O48": 2.529, "O62": 2.55, "O187": 2.672, "O181": 2.99}, "iao_charge": 1.04, "iao_charge_in_the_clean_stack": 1.19}, {"atom": "La17", "bonds_angstrom": {"O190": 2.257, "O146": 2.315, "O153": 2.375, "O48": 2.599, "O89": 2.647, "O54": 2.7}, "iao_charge": 1.03, "iao_charge_in_the_clean_stack": 1.1}, {"atom": "La27", "bonds_angstrom": {"O47": 2.346, "O131": 2.405, "O66": 2.43, "O79": 2.431, "O153": 2.595, "O55": 2.659}, "iao_charge": 0.94, "iao_charge_in_the_clean_stack": 1.07}], "distances_across_the_defect_angstrom": {"La24–La27": 3.94, "La31–La24": 4.21, "La17–La27": 4.22, "La24–La17": 4.41, "La31–La27": 4.61, "La31–La17": 4.99}, "new_bonds_angstrom": {"La17–O89": 2.65, "La20–O73": 2.84}, "largest_move_of_a_host_atom_angstrom": {"within 5 Å": 0.65, "beyond": 0.84}, "hirshfeld_spins": {"La3": 0.14, "La17": -0.13, "La27": -0.06, "La34": 0.05}, "localised_orbitals": [{"eV": 3.44, "spin": "down", "filling": 1.0, "share_on_the_near_atoms": 0.91, "largest_shares": {"La31": 0.22, "La27": 0.15, "La24": 0.13, "La17": 0.11}}, {"eV": 3.57, "spin": "up", "filling": 1.0, "share_on_the_near_atoms": 0.71, "largest_shares": {"La31": 0.2, "La24": 0.15, "La3": 0.12, "O47": 0.09}}, {"eV": 4.9, "spin": "up", "filling": 0.0, "share_on_the_near_atoms": 0.38, "largest_shares": {"La31": 0.08, "La24": 0.05, "La17": 0.04, "La3": 0.04}}, {"eV": 5.14, "spin": "down", "filling": 0.0, "share_on_the_near_atoms": 0.47, "largest_shares": {"La31": 0.11, "La3": 0.1, "La24": 0.08, "O47": 0.05}}], "included_correction_for_periodic_images_eV": 0.0, "near_atoms_angstrom": {"La24": [-1.75, 0.76, 1.64], "La31": [2.11, 1.48, 0.11], "La27": [-1.5, -0.26, -2.15], "O45": [0.28, 1.8, 2.26], "O131": [-2.95, -0.12, -0.24], "O48": [-1.69, -1.76, 1.87], "La17": [0.12, -3.08, 0.54], "O153": [-1.51, -2.65, -1.14], "O54": [1.23, -1.71, 2.59], "O79": [0.64, -0.48, -3.27], "O85": [3.43, -0.35, -0.83], "O47": [-1.13, 1.94, -2.86], "O146": [2.14, -3.34, -0.54], "La23": [2.39, -1.9, -2.63], "O70": [3.27, 1.22, 2.27], "O158": [2.38, 2.79, -1.99], "La36": [1.37, 0.68, 3.88], "O126": [2.16, 3.74, 0.92], "O181": [-0.97, -0.26, 4.33], "O62": [-2.72, 3.12, 1.66], "O66": [-1.92, -1.8, -3.99], "O190": [-0.33, -4.32, 2.38], "O55": [-3.86, 0.36, -3.22], "O187": [-3.27, 0.9, 3.83], "O89": [-0.06, 5.37, -0.13]}}, "change of HSE06's formation energy in a cell of twice the area, eV": 0.15, "higher_forms_without_the_electronic_search": {"r²SCAN": [{"eV_higher": 0.12, "net_spin_moment_mu_B": 0, "new_bonds_angstrom": {"La17–O89": 2.59, "La35–O178": 3.05}, "broken_bonds_angstrom": {"La8–O178": 3.22}}]}}], "to_add_to_HSE06's_formation_energies_eV": {"with O from amorphous La₂O₃ that is in equilibrium with the element La": -5.65}, "charges_tried_and_not_held": {"HSE06": {"−1": "an electron lay in the stack's own empty states, wholly or in part"}, "r²SCAN": {"−1": "the charge or a change of bonds went elsewhere in the stack"}}, "agreement_of_the_functionals": {"formation_energies_of_one_sign": "2 of 3"}, "run_times": ["r²SCAN relaxation in our DFT code, 26 runs (194 to 195 atoms): 61 to 1,120 s each on 16 vCPUs (AMD EPYC, AMD EPYC 9755, Intel Xeon, Intel Xeon Platinum 8488C).", "search of the defect's forms with the learned potential PET-MAD, 2 runs (194 atoms): 145 to 203 s each on 16 vCPUs (AMD EPYC).", "r²SCAN single point with a search for lower states in our DFT code, 4 runs (194 to 195 atoms): 114 to 922 s each on 16 vCPUs (AMD EPYC, AMD EPYC 9755, Intel Xeon).", "r²SCAN rough single points on the proposed forms in our DFT code, 4 runs (194 atoms): 92 to 282 s each on 16 vCPUs (AMD EPYC, Intel Xeon).", "relaxations with a learned potential, and not DFT, 6 runs (194 atoms): 8 to 14 s each on one shared H100.", "HSE06 relaxation in our DFT code, 6 runs (194 to 195 atoms): 198 to 4,345 s each on 16 vCPUs (AMD EPYC, Intel Xeon).", "HSE06 single point with a search for lower states in our DFT code (195 atoms): 28 s on one H200.", "HSE06 single point with a search for lower states in our DFT code, 6 runs (194 atoms): 540 to 2,530 s each on 32 vCPUs (AMD EPYC, Intel Xeon).", "HSE06 single point with a search for lower states in our DFT code (194 atoms): 34 s on one H100.", "HISS single point with a search for lower states in our DFT code, 3 runs (194 atoms): 641 to 1,352 s each on 32 vCPUs (AMD EPYC, Intel Xeon).", "HISS single point with a search for lower states in our DFT code (195 atoms): 43 s on one H200.", "TASK single point with a search for lower states in our DFT code, 4 runs (194 to 195 atoms): 116 to 1,601 s each on 16 vCPUs (AMD EPYC, Intel Xeon).", "HSE06 relaxation in our DFT code, 4 runs (389 to 390 atoms): 36 to 100 s each on one H100."]}